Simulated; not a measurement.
{"formula": "Ti2FeNi", "space_group": "Fm-3m", "property": "optical response and colour of a metal", "method": {"name": "r²SCAN", "program": "dft", "known_error": "In our tests on 21 metals, its reflectance near 633 nm missed the measured one by 4 percentage points in the median, but by 19 to 28 in copper, TiN and AuAl₂, and in an earlier test by 38 in VN."}, "notes": ["The spectrum is that of independent particles, without local fields or spin–orbit coupling. The free electrons' damping isn't calculated, but taken as 0.1 eV. The transitions between bands are smeared by 0.1 eV, and their lifetimes, which would smooth peaks and dips, are left out.", "A reflectance is a flat surface's at normal incidence, and the colour is that of its mirror reflection in daylight. They and ε are means over polarisations. The film is free-standing and has that mean ε, and the sunlight is AM1.5G. The sphere is far smaller than the wavelength, and a value for a range is a mean over photon energy. The dip is the lowest clear local minimum from 390 to 750 nm, and its place is only rough.", "These are the figures of the magnetic order that is given, and can change much with that order. The plasma energy and colour can be far off if the moments are false.", "The lowest plasmon is taken as the first energy at which ε₁ rises through zero with an ε₂ under 2, or under 5 if that zero is sharp. The strongest peak of energy loss can lie far higher. Over 8 eV ε₁ often grazes zero, so the plasmon can be many eV wide, and another zero could have counted. Its energy hasn't been tested against measurement.", "The remaining notes are on the crystal's structure and ground state.", "r²SCAN puts the magnetic metals Cr, Fe and Co too low in energy beside many of their compounds, so one that has been made can seem unstable, most of all where that element is among its competing phases.", "r²SCAN can give a metal moments that are too large, or that the real one lacks, and can choose the wrong order."], "structure": {"cell": {"a": 5.977}, "sites": [["Ti", "8c", 0.25, 0.25, 0.25], ["Fe", "4a", 0, 0, 0], ["Ni", "4b", 0.5, 0.5, 0.5]], "relaxed_in": "r²SCAN", "starting_structure": "a calculated one from the Alexandria database"}, "values": {"unscreened_plasma_energy_of_free_electrons_eV": 4.61, "lowest_plasmon_eV": 8.67, "interband_onset_eV": null, "reflectance_percent": {"450 nm": 50, "550 nm": 51, "633 nm": 53, "650 nm": 53}, "permittivity_at_633_nm": {"ε1": 4.0, "ε2": 22}, "dip_in_reflectance": {"wavelength_nm": 460, "reflectance_percent": 49}, "interband_ε2": {"0.5 eV": 39, "0.75 eV": 22, "1 eV": 21, "1.25 eV": 25, "1.5 eV": 21, "2 eV": 21, "3 eV": 21, "5 eV": 13}, "colour_CIELAB": {"L*": 77, "a*": 0, "b*": 1, "C*": 1}, "sunlight_absorbed_by_an_opaque_piece_percent": 44, "daylight_through_a_10_nm_film_percent": 21, "absorption_of_a_small_sphere_in_water_um2_per_um3": {"400 to 700 nm": 11, "700 to 1350 nm": 5.7}, "mean_interband_ε2_from_800_to_2500_nm": 23}, "ground_state": {"method": "r²SCAN", "program": "dft", "energy_above_hull_meV_per_atom": 49, "magnetic_order": "ferromagnetic"}, "notes_on_the_results": {"notes": ["The mean ε₁ first rises through zero at 1.03 eV, but with an ε₂ of 24 that is too damped to count as a plasmon. The lowest zero that is sharp, or has little loss, is the plasmon at 8.67 eV.", "Up to 8 eV, the mean ε₂ of the transitions between bands has a local peak of 3.6 at 7.1 eV. It is already over 1 at 0.3 eV, the lowest energy that is looked at, so no onset is given. A clear window, in which it stays under 1 just above the plasmon, is looked for only where the plasmon lies under 5 eV.", "The absorption of a small sphere of it in water has no strong, clear peak between 0.5 and 5 eV, but rises to 40 μm² per μm³ by 5 eV. The sphere's plasmon needs ε₁ near −3.5 and a small ε₂."]}, "run_times": {"this_property": ["r²SCAN single point with independent-particle optics (4 atoms, 16×16×16 k-mesh, 69 bands, k·p interpolation between the k-points, spin-polarised): 82 s on 4 vCPUs (Intel Xeon)."]}}